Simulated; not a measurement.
{"film": "amorphous In–Zn oxide (In:Zn = 1:3)", "defect": "an oxygen vacancy", "method": "Plane-wave PAW DFT in VASP 6.6.1, with the potentials In_d, Ga_d_GW, Zn, O and H, at 450 eV, in a periodic amorphous cell of about 72 metal atoms, made self-consistent at the one k-point (¼, ¼, ¼). Each run begins with a rough one in PBEsol, which in a charged cell gives a BRMIX warning, as it starts from neutral atoms. Every run is a single point at a structure that r²SCAN relaxed in our DFT code, in a cell that a learned potential had quenched. A defect's structure is a minimum from a search about one site. It needn't be the lowest there, nor its charge the stable one. The cell has one defect for about 100 O, and a uniform background cancels any charge. Its O are matched to the perfect film's by the least movement, which also names any vacant site, and a distance from the defect is from the nearest of that site and its H. r²SCAN and LAK are meta-GGAs, and HSE06 is a screened hybrid. A shift is a core electron's binding energy, as XPS sees it, less its element's mean in the perfect cell. An initial-state shift has no hole, and is that of the depth of r²SCAN's 1s level, for the metals too. A shift with the hole comes from the cost in total energy of taking an electron from one atom's O 1s, In 3d, Ga 2p or Zn 2p shell and out of the cell, while the valence electrons relax, without spin, and the atoms and the other core electrons are held. That cost less the 1s level's depth is set against its mean over eight O, or two atoms of that metal, drawn at random from the perfect cell, and the difference is added to the initial-state shift. A defect's cell is aligned with the perfect one on the levels of the half of the atoms that lie furthest from the defect. The atoms described are any hydroxyl's O, the nearest metal to any H on metal and, where electrons are trapped, the nearby metal or pair of metals whose spheres gain most s electrons in r²SCAN. Beside an H, those must also match the metals that hold the electrons in our DFT code. If that leaves no O or no metal, the most changed one is added, which is that within 4 Å whose 1s level the defect moves most, up or down. In, Ga and Zn count as bonded to O within 2.65, 2.35 and 2.5 Å, and to H within 2.45, 2.2 and 2.25, and H to O within 1.3.", "film's_making": "The film is modelled by 7 cubic, periodic and stoichiometric cells of 153 atoms, with no surface and no hydrogen of their own. A learned potential cooled each from a melt, at 30 K/ps from 1,900 to 700 K, at no pressure. Most compositions were cooled more slowly, but those like this one then tend to crystallise. 3 more of this film's cells were dropped for beginning to crystallise. r²SCAN relaxed the cells to zero pressure, though a cube keeps a shear stress of about 1 GPa, and aged them: it put a vacancy (neutral, and +2) or a proton at each O, or a hydride beside each metal atom, relaxed, undid that and relaxed again, and kept any form that was over 0.04 eV lower with no O–O or metal–metal bond. A wider search can still find lower ones. A sputtered or ALD film isn't made so, and its structure may differ.", "known_errors": "An initial-state shift can have the wrong sign beside a defect: in our first 450 or so defects, r²SCAN's hole added 0.4 to 1.0 eV at a hydroxyl, and took 0.3 to 1.0 eV from a metal with trapped electrons, 0.2 ± 0.1 from a hydride's metal and 0.1 ± 0.2 from an O beside a vacancy. Beside a charged defect that was alone, with no free carriers, the shifts would be roughly 0.2 eV higher for each positive charge and lower for each negative one, which can be 100% of them, and that isn't added. The few drawn atoms leave the zero of the shifts with a hole unsure by about 0.04 eV, or 8% of a shift of 0.5 eV. In five defects' cells, a cutoff of 600 eV or four k-points moved r²SCAN's shifts by at most 0.01 eV, or 2% of their mean size. Between gases, such shifts were within about 5% of those of PySCF with all electrons, though each metal had only two or three gases. No larger cell was tried, and no second code has repeated a film.", "lab_check": "Against hydroxyls' measured O 1s shifts in eight crystalline hydroxides and oxyhydroxides, r²SCAN's were 14% (0.16 eV) off on average, mostly too small, which passes our bar of 25%. LAK's and HSE06's were 12% off. In amorphous InGaZnO₄, ZnGa₂O₄ and ZnAl₂O₄, seven separations of O 1s from a metal's line, less the same in that metal's own oxide, were 92% (0.23 eV) off in r²SCAN, which misses that bar, though the sources themselves scatter by 0.1 to 0.3 eV. The shifts of metal–metal bonds in GaSe and InSe had the right sign and were 33% too small, but are too few for a test. No shift at a vacancy or a hydride was checked.", "series": "XPS shifts: oxygen vacancies in amorphous In–Zn oxide (In:Zn = 1:3)", "cell": {"name": "cell 3, site 102", "atoms_with_no_defect": "In18 Zn54 O81", "side_Å": 12.39, "film's_density_g/cm³": 6.03}, "charge": "+2", "metals_about_the_vacant_site_in_the_perfect_film": "In4", "atoms_within_4_Å_of_the_defect_or_described_below,_by_their_numbers_in_this_cell,_xyz_in_Å": "the vacant site: 0.00 0.00 0.00; O 129: 1.09 -1.28 0.68; In 8: -1.04 -0.73 1.81; In 17: 1.08 -1.70 -1.40; In 0: -2.01 -0.18 -1.58; In 13: 0.39 2.44 0.90; O 79: -2.52 -0.70 0.35; O 122: -1.00 1.44 2.01; O 75: -0.92 -2.05 -1.67; O 115: 1.18 2.37 -1.09; Zn 54: 2.56 -0.24 1.37; O 83: -0.81 0.91 -2.88; O 102: 2.21 1.69 1.52; Zn 53: 1.09 1.33 -2.80; O 87: 2.08 -0.42 -2.67; O 85: -0.93 -2.87 1.92; O 88: -3.04 1.58 -1.29; Zn 32: 1.06 -2.99 1.87; Zn 47: 3.02 2.52 -0.21; O 105: -0.54 -0.79 3.87", "atoms": [{"line": "O 1s of atom 129", "is": "the most changed O within 4 Å", "neighbours_(and_how_many_O_each_metal_has)": "Zn at 1.93 Å (4 O), Zn at 2.08 Å (4 O), In at 2.13 Å (4 O), In at 2.48 Å (6 O)", "from_the_defect_Å": 1.81, "in_the_perfect_film": "Zn at 1.90 Å (4 O), Zn at 1.98 Å (4 O), In at 2.13 Å (5 O), In at 2.57 Å (6 O)", "moved_from_there_Å": 1.37, "initial-state_shift_in_r²SCAN_eV": 1.06, "of_which_the_change_from_the_perfect_film_eV": 0.84, "shift_with_the_hole_eV": {"r²SCAN": 0.84, "LAK": 0.9, "HSE06": 0.92}}, {"line": "Zn 2p of atom 32", "is": "the most changed metal within 4 Å", "neighbours": "O at 1.88, 1.99, 2.03 and 2.08 Å; nearest metal Zn at 2.94 Å", "from_the_defect_Å": 3.68, "in_the_perfect_film": "O at 1.90, 1.95, 1.98 and 2.05 Å; nearest metal Zn at 2.93 Å", "moved_from_there_Å": 0.3, "initial-state_shift_in_r²SCAN_eV": 0.17, "of_which_the_change_from_the_perfect_film_eV": 0.48, "shift_with_the_hole_eV": {"r²SCAN": 0.09, "LAK": 0.06, "HSE06": 0.1}}], "other_atoms_within_4_Å": {"columns": "the atom (and its neighbours), its distance from the defect in Å, its initial-state shift in r²SCAN, and the change in that from the perfect film, in eV", "rows": ["In 8 (6 O) 2.21 0.10 0.38", "In 17 (4 O, was 5 O) 2.45 0.63 0.41", "In 0 (5 O, was 6 O) 2.57 -0.04 0.35", "In 13 (4 O, was 5 O) 2.62 0.73 0.47", "O 79 (In2Zn2) 2.63 -0.06 0.55", "O 122 (In2Zn2) 2.67 0.63 0.47", "O 75 (In3, was In4) 2.80 0.40 0.37", "O 115 (InZn3) 2.87 0.43 0.32", "Zn 54 (4 O) 2.92 0.36 0.11", "O 83 (In2Zn2) 3.13 0.16 0.25", "O 102 (In2Zn2) 3.17 0.46 0.10", "Zn 53 (4 O) 3.29 0.01 0.17", "O 87 (In2Zn2) 3.41 0.76 0.27", "O 85 (In3Zn, was In2Zn) 3.57 -0.20 0.27", "O 88 (InZn3) 3.67 -0.53 -0.01", "Zn 47 (4 O) 3.94 0.16 0.15", "O 105 (In2Zn2) 3.98 -0.28 -0.01"]}, "initial-state_shifts_in_r²SCAN_of_the_cell's_80_O": {"mean_change_from_the_perfect_film_of_the_11_within_4_Å_eV": 0.31, "greatest_eV": {"here": 1.06, "at_the_same_sites_in_the_perfect_film": 0.59}, "number_over_+0.8_eV": {"here": 1, "at_the_same_sites_in_the_perfect_film": 0}}, "rough_addition_to_the_shifts_beside_the_defect_if_it_were_alone,_with_no_background_or_free_carriers,_as_a_point_charge_in_the_film's_calculated_static_permittivity_eV": 0.41, "mean_seconds_for_one_hole_on_16_vCPUs,_with_the_last_two_starting_from_r²SCAN's_orbitals": {"the start in PBEsol": 127, "r²SCAN": 228, "LAK": 392, "HSE06": 1522}, "run_times": ["r²SCAN ground state, with core levels and field gradients, in VASP, 2 runs (152 to 153 atoms): 362 to 501 s each on 16 vCPUs (AMD EPYC).", "single points with a core hole in r²SCAN, then LAK, then HSE06, in VASP, 2 runs (152 atoms): 2,267 to 2,274 s each on 16 vCPUs (AMD EPYC).", "LAK ground state, with core levels and field gradients, in VASP (152 atoms): 443 s on 16 vCPUs (Intel Xeon).", "HSE06 ground state, with core levels and field gradients, in VASP (152 atoms): 2,802 s on 16 vCPUs (AMD EPYC)."]}